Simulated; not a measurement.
{"formula": "CaNi2", "space_group": "Fd-3m", "property": "orbital make-up of the electronic states", "method": {"name": "r²SCAN, with Löwdin's projections of the states", "program": "our DFT code", "known_error": "In our tests on 61 crystals, our DFT code and VASP agreed within 0.05 eV on a centre and 1 point on a share nine times in ten, but another choice of orbitals often changes a share by 10 to 60% of itself, and typically moves a centre by 0.1 eV, or by 0.3 for an early metal's d and 0.7 for a metal's p."}, "notes": ["Our DFT code projects the states on free atoms' orbitals, made orthogonal by Löwdin's method, and our own script averages over energy, so counts and shares are approximate.", "A shell's centre is the mean energy of the middle 80% of its filled states, over all its element's atoms, and its marks are the means around their 10% and 90% points. Its count includes its share of the bonds, so a formally empty shell has one too.", "Energies are from the Fermi level, and states are counted down to −12 eV. A shell may have gaps between its marks, so its centre is a mean and needn't be a level. Weight in a distant band can pull a mark far out, and the centre too.", "Densities of states are of both spins, and are converged to about 5%, except beside narrow peaks and in dips. Those at the Fermi level are averaged over about 0.1 eV, so beside a steep edge they take in its tail.", "The rest of the states lies in shells that aren't named, such as most elements' outer s, or in no orbital, as between the atoms. Most metals' empty p shells aren't projected on, so their neighbours' counts and shares take in part of that weight.", "The empty d shell of Ca is projected on for the shares, and not for the counts.", "The d shell of Ca is wide enough to take in part of the neighbours' states, so its weight at the Fermi level can be too high."], "caution": "The crystal's structure or ground state is in some doubt; see the notes after the results.", "values": {"filled_shells": {"Ni 3d": {"electrons_per_atom": 9.0, "centre_eV": -1.71, "lower_mark_eV": -2.9, "upper_mark_eV": -0.6}}, "states_at_the_fermi_level_per_eV_per_atom": 0.74, "mean_states_per_eV_per_atom_in_ranges_from_the_fermi_level": {"−1.5 to 0 eV": 1.83, "−0.3 to 0 eV": 0.74, "0 to 0.3 eV": 0.8, "0 to 1.5 eV": 0.52}, "shares_at_the_fermi_level_percent": {"Ni 3d": 71, "Ca 3d": 10, "the rest": 19}, "states_at_the_fermi_level_per_eV_per_atom_of_its_element": {"Ca 3d": 0.21, "Ni 3d": 0.79}}, "structure": {"origin_choice": 2, "cell": {"a": 7.12}, "sites": [["Ca", "8a", 0.125, 0.125, 0.125], ["Ni", "16d", 0.5, 0.5, 0.5]], "relaxed_in": "r²SCAN", "starting_structure": "a calculated one from the Materials Project"}, "ground_state": {"method": "r²SCAN", "program": "our DFT code", "energy_above_hull_meV_per_atom": 0, "magnetic_order": "ferromagnetic", "kind_of_order_is_decided_in_this_method": false}, "notes_on_the_results": {"notes": ["Within 1.5 eV of the Fermi level the density of states, per eV and atom and averaged over about 0.1 eV, is highest (2.92) at −1.05 eV. Within 1.5 eV of the Fermi level it is lowest (0.26) at +0.55 eV.", "The remaining notes are on the crystal's structure and ground state.", "The magnetic order is undecided, since the lowest states are too close to rank with confidence. DFT often gives a metal weak moments that the real one lacks, so this one's may not be real."]}, "run_times": {"this_property": ["Our DFT code, r²SCAN single point with density of states, 2 runs (6 atoms, 9×9×9 k-mesh, 16×16×16 k-mesh for the density of states, spin-polarised): 48 to 52 s each on 4 vCPUs.", "Of these, the runs added for the analysis of the shells used 3.2 vCPU-minutes.", "Of these, the runs added for the analysis of the Fermi level used 3.5 vCPU-minutes."]}}